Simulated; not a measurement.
{"step": "CCCC(CF)O* → CCCC(C)O* + F*", "face": "θ-CuAl₂(001)", "about": "Part of a network of reactions for the thermal atomic layer deposition of CuAl2 on itself. The slab was cut from the crystal at rev-vdW-DF2's lattice (a = 6.044, c = 4.870 Å), and is 7.1 Å thick, with its lowest 55% of atoms held and Al outermost. In rev-vdW-DF2 it had the lowest surface energy of 29 endings of 9 low-index faces that aren't polar, each in its smallest cell, at chemical potentials midway between those of the film's equilibria with its two neighbouring solids. In rev-vdW-DF2's tests of this slab with Cl, CO and an adatom, a finer k-mesh than the energies' moved an energy of adsorption by up to 0.07 eV (5.8%), a wider cell (where the site was the same) by 0.02 eV (1.8%), and more held layers by 0.10 eV (8.0%), where the percentages are of those energies' mean size. The film is taken to be this form of the crystal, though it may grow in another, or be amorphous.", "method": "Plane-wave PAW DFT in our DFT code. rev-vdW-DF2 made the structures and vibrations, from starts that learned potentials proposed, and r²SCAN+rVV10, optB88-vdW and RPBE are single points on those structures. optB88-vdW is close kin to rev-vdW-DF2, so their agreement shows little, and RPBE has no dispersion, so it binds large fragments too weakly. A star marks what is adsorbed. Each fragment is alone in its cell on a clean face, where a film that grows is crowded and rough. Energies are electronic, with no zero-point energy unless they say so. The slab is Al64Cu24, with its lowest 48 atoms held, in a cell of 1.46 nm² by 22.5 Å, with a dipole correction. Its k-mesh is 3×3 for structures and 3×3 for energies, which are extrapolated from a Gaussian smearing of 0.2 eV. Each energy had a search for lower electronic states. rev-vdW-DF2's also tested for a magnet, and the other methods have spin only where it found one. Wavenumbers are with the slab held still, so by the reduced mass the stretch of a bond to one of its atoms is too low, by up to about half where that atom is much the lighter. Reactants and products are each at their lowest found, and apart, from runs that aren't among those timed here. Atoms count as bonded within 1.22 times the sum of their covalent radii plus 0.1 Å, and hollows of different stacking aren't told apart.", "search": "The learned potential PET-MAD began 18 scans and 40 guesses with the bonds half made, and refined the lowest, which it also tried at 24 other places. Another learned potential climbed from 32 copies of the lowest tops. DFT tried 3 of the lowest paths, and a lower one may exist. Moves between sites and conformers are taken to be faster than the step. One calculator jumped between all these structures, which is the likely cause of any warning on its trajectory's energy.", "known_errors": ["Against 15 barriers of small molecules on Ru, Rh, Ir and NiAl, derived from measurements (three are those of functionals that match molecular beams, one of them RPBE), the mean absolute error was 0.41 eV (46% of the mean size) in rev-vdW-DF2, 0.50 (55%) in r²SCAN+rVV10, 0.35 (39%) in optB88-vdW and 0.16 (18%) in RPBE. On average rev-vdW-DF2 put the 7 from the gas 0.56 eV (77%) too low, the 5 splittings on the surface 0.29 eV (31%) too low and the 3 recombinations 0.28 eV (22%) too high. In rev-vdW-DF2, 29 differences between them of over 0.2 eV (0.87 on average) were 58% off, and 86% had the right sign. So rev-vdW-DF2 missed our pass mark (0.2 eV and 25%, with differences under 50% off and 85% right in sign). RPBE met it. Trends between faces are barely tested. No measured case had a halogen, a precursor or a large ligand, or was on Mo or a silicide.", "A random 162 steps were searched again on PET-MAD alone, about three times as hard and from another seed. In rev-vdW-DF2 its top was over 0.1 eV lower (about 14% of a typical barrier) in 24, and that much higher in 11. Only 10 of the lower ones were converged saddles that lead to the products, and those were at most 0.5 eV lower.", "As a test of the program alone, VASP made r²SCAN+rVV10 single points on the same structures for 1099 steps of smaller fragments without spin. Its barriers differed from our DFT code's by a mean 0.004 eV (0.6% of their mean size), and by at most 0.03."], "outcome": "The top is a saddle that was converged on DFT's forces, with a negative curvature along its mode. DFT relaxations from its two sides gave the structures before and after it. Those could stop at 0.05 eV/Å, so either may be a shelf and no true minimum.", "top_above_the_reactants_eV": {"rev-vdW-DF2": 0.05, "r²SCAN+rVV10": 0.08, "optB88-vdW": 0.02, "RPBE": 0.04, "range": "0.06 eV, of values near zero (0.06 eV without RPBE)"}, "reaction_energy_eV": {"rev-vdW-DF2": -2.14, "r²SCAN+rVV10": -2.01, "optB88-vdW": -2.2, "RPBE": -2.2, "range": "0.19 eV, 9% of their mean size (0.19 eV without RPBE)", "signs": "agree"}, "rates": {"about": "By transition-state theory, at kT/h over the highest in free energy of the top and the two sides, with no tunnelling, diffusion or count of equivalent paths. Where two fragments meet, a constant is per site, and is to be multiplied by both coverages. The adsorbate's atoms vibrate harmonically on a rigid slab, with imaginary modes and those under 50 cm⁻¹ raised to that, which understates the entropy of what is loosely bound.", "°C": [200, 300, 400], "forward": {"rev-vdW-DF2_zero_point_change_to_the_top_eV": -0.04, "rev-vdW-DF2_prefactor_over_the_top_at_300_°C_per_s": "1.2e+13", "log10_rate_constant_per_s": {"rev-vdW-DF2": [12.9, 13.0, 13.1], "r²SCAN+rVV10": [12.7, 12.8, 12.9], "optB88-vdW": [13.0, 13.1, 13.1], "RPBE": [13.0, 13.1, 13.1], "range": [0.3, 0.3, 0.2], "range_without_RPBE": [0.3, 0.3, 0.2]}}, "backward": {"rev-vdW-DF2_zero_point_change_to_the_top_eV": -0.03, "rev-vdW-DF2_prefactor_over_the_top_at_300_°C_per_s": "5.7e+12", "log10_rate_constant_per_s": {"rev-vdW-DF2": [-10.3, -6.3, -3.4], "r²SCAN+rVV10": [-9.2, -5.4, -2.6], "optB88-vdW": [-10.9, -6.7, -3.7], "RPBE": [-10.9, -6.7, -3.8], "range": [1.7, 1.3, 1.2], "range_without_RPBE": [1.7, 1.3, 1.1]}}}, "in_rev-vdW-DF2": {"apart": {"CCCC(CF)O*": "C to 3 Al; C to 1 Al (×3); O to 1 Al; F to 1 Al", "CCCC(C)O*": "C to 2 Al; C to 1 Al (×3); C to 3 Al; O to 1 Al", "F*": "F to 1 Al"}, "along_the_path": {"before": {"eV_against_the_top_on_the_structures_mesh": -0.05, "parting_C6–F7_Å": 1.55, "bonded": "C to 3 Al; C to 1 Al (×3); O to 1 Al; F to 1 Al"}, "top": {"eV_against_the_top_on_the_structures_mesh": 0.0, "parting_C6–F7_Å": 1.82, "bonded": "C to 3 Al; C to 1 Al (×3); O to 1 Al; F to 1 Al"}, "after": {"eV_against_the_top_on_the_structures_mesh": -2.32, "parting_C6–F7_Å": 3.51, "bonded": "C to 3 Al (×2); C to 1 Al (×3); O to 1 Al; F to 2 Al"}}, "at_the_top": {"bonds_to_the_slab_Å": {"C1–Al(s)": [1.97, 2.07, 2.15], "C2–Al(s)": [2.11], "C3–Al(s)": [2.35], "O5–Al(s)": [1.79], "C6–Al(s)": [1.95], "F7–Al(s)": [1.81]}, "own_bonds_Å": {"C1–C2": 1.37, "C2–C3": 1.27, "C3–C4": 1.41, "C4–O5": 1.34, "C4–C6": 1.37}, "bader_charge_e": -4.1, "bader_charges_e": {"C1": -1.51, "C2": -0.39, "C3": -0.29, "C4": 0.69, "O5": -1.3, "C6": -0.53, "F7": -0.77}, "work_function_eV": {"clean": 4.06, "with_it": 4.53}, "largest_move_of_a_slab_atom_Å": 1.0, "wavenumbers_cm-1": "249i 107 149 160 176 221 301 342 351 384 429 482 525 534 570 623 863 1088 1346 1442 1910", "structure_Å": "C1 0.00 0.00 1.30; C2 0.51 -1.07 1.98; C3 1.10 -2.18 2.13; C4 1.86 -3.38 2.10; O5 1.26 -4.58 2.14; C6 3.17 -3.13 1.78; F7 3.99 -4.76 1.84; Al(s) 0.53 -1.56 -0.07; Al(s) 1.30 1.27 0.32; Al(s) -1.56 0.56 0.23; Al(s) 1.05 -5.18 0.47; Al(s) 3.96 -2.19 0.28; Al(s) 4.53 -5.48 0.28"}}, "notes_on_the_results": {"doubts": ["CCCC(CF)O* moves an atom of the slab by 1.03 Å, so it doesn't simply lie on the face as that was cut.", "CCCC(C)O* moves an atom of the slab by 0.77 Å, so it doesn't simply lie on the face as that was cut.", "The top moves an atom of the slab by 1.0 Å, so it doesn't simply lie on the face as that was cut."]}, "run_times": ["a search for a fragment's poses with the learned potential PET-MAD (95 atoms): 1,005 s on 16 vCPUs (AMD EPYC).", "a search for a step's saddles with the learned potential PET-MAD (95 atoms): 931 s on 16 vCPUs (AMD EPYC).", "rev-vdW-DF2 search for a saddle and its ends in our DFT code, with the learned potential PET-MAD choosing the steps (95 atoms): 1,409 s on 16 vCPUs (AMD EPYC).", "rev-vdW-DF2 relaxation of a slab in our DFT code (88 atoms): 45 s on 16 vCPUs (AMD EPYC).", "rev-vdW-DF2 single point on a slab in our DFT code, with a search for lower electronic states, 3 runs (88 to 95 atoms): 23 to 351 s each on 16 vCPUs (AMD EPYC).", "r²SCAN+rVV10 single point on a slab in our DFT code, with a search for lower electronic states, 2 runs (88 to 95 atoms): 96 to 232 s each on 16 vCPUs (AMD EPYC).", "optB88-vdW single point on a slab in our DFT code, with a search for lower electronic states, 2 runs (88 to 95 atoms): 29 to 71 s each on 16 vCPUs (AMD EPYC).", "RPBE single point on a slab in our DFT code, with a search for lower electronic states, 2 runs (88 to 95 atoms): 28 to 59 s each on 16 vCPUs (AMD EPYC).", "searches for saddles and their ends with a learned potential, and not DFT (95 atoms): 26 s on one shared H100.", "rev-vdW-DF2 force constants of an adsorbate by finite differences in our DFT code, 2 runs (95 atoms): 748 to 799 s each on 16 vCPUs (AMD EPYC)."]}